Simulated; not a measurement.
{"formula": "Sr3Al2P4", "space_group": "C2/c", "property": "point defect", "of": {"defect": "P vacancy", "site": ["P", "8f", 0.1608, 0.0789, 0.5789]}, "method": {"name": "HSE06 supercell at one k-point, with the atoms held where r²SCAN left them after a search in PBEsol, and corrected for its size", "program": "VASP 6.6.1, with our DFT code for the band gap and the permittivities, and pydefect 0.10.1 for the correction", "known_error": "Seven anion vacancies' levels were 0.5 eV from measured ones on average."}, "notes": ["The remaining notes are on the crystal's structure and ground state.", "The gap in r²SCAN is typically 20 to 30% too narrow, by our tests."], "caution": "Some of these results are doubtful; see the notes after them.", "values": {"host_band_gap_eV": 1.98, "stable_charges": [3, 2, 1, 0, -1], "transition_levels": [{"charges": "+3/+2", "above_valence_band_eV": 0.28, "below_conduction_band_eV": 1.69}, {"charges": "+2/+1", "above_valence_band_eV": 0.44, "below_conduction_band_eV": 1.53}, {"charges": "+1/0", "above_valence_band_eV": 1.5, "below_conduction_band_eV": 0.47}, {"charges": "0/-1", "above_valence_band_eV": 1.69, "below_conduction_band_eV": 0.29}]}, "structure": {"cell": {"a": 13.199, "b": 10.184, "c": 6.682, "beta": 91.21}, "sites": [["Sr", "4e", 0, 0.0983, 0.25], ["Sr", "8f", 0.1226, 0.3692, 0.5427], ["Al", "8f", 0.2051, 0.1231, 0.9197], ["P", "8f", 0.1186, 0.3225, 0.0237], ["P", "8f", 0.1608, 0.0789, 0.5789]], "relaxed_in": "r²SCAN", "starting_structure": "a calculated one from the Materials Project"}, "ground_state": {"method": "r²SCAN", "program": "our DFT code", "energy_above_hull_meV_per_atom": 0, "magnetic_order": "none"}, "notes_on_the_results": {"notes": ["Charges from +3 to −1 were calculated, in a supercell of 54 atoms whose images lie 10.2 Å apart. There, at one mean-value k-point, away from Γ, VASP relaxed 14 defect structures with PBEsol, and then, with r²SCAN, the best at each charge that the defect held. A relaxation stops, often at its first step in the second functional, once it is predicted to gain under 4 meV more in the first or 8 meV in the second, and that gain is counted. One that runs out of steps may have up to 50 meV left. The size correction (after Kumagai and Oba) uses a static permittivity of 13.3 to 17.2 by axis. Of two sites it is on the one that is lowest at a charge of +3, by 0.55 eV in PBEsol. Its other charges were started only there, and on another site its levels may differ.", "VASP then ran HSE06 on five of the defect's structures and on the perfect cell, with the atoms held. Those are the states that were stable in r²SCAN or might become so, and the hybrid hasn't tested any other charge. The valence-band top is the perfect cell's highest level, moved by r²SCAN's step from its k-point to the true top, and the gap of 2.0 eV is HSE06's by our DFT code.", "As the Fermi level rises through the gap, the defect's charge goes from +3 to +2, then +1, then 0, then −1. (+3/+2) lies 0.28 eV above the valence-band top and 1.69 eV below the conduction-band bottom. (+2/+1) lies 0.44 eV above the valence-band top and 1.53 eV below the conduction-band bottom. (+1/0) lies 1.50 eV above the valence-band top and 0.47 eV below the conduction-band bottom. (0/−1) lies 1.69 eV above the valence-band top and 0.29 eV below the conduction-band bottom.", "Counting from the valence-band top, the study from r²SCAN's energies, in the same gap, has (+3/+2) at 0.25 eV; (+2/+1) at 0.49 eV; (+1/0) at 1.48 eV; (0/−1) at 1.76 eV.", "At a charge of +3, its 2 nearest Al (at first 2.39 Å away) move about 0.55 Å outwards. At a charge of +2, with one unpaired electron and 43% of the atoms' spin on one P, one Al and two Sr, its 2 nearest Al (at first 2.39 Å away) move about 0.25 Å outwards. At a charge of +1, its 2 nearest Al (at first 2.39 Å away) move about 0.1 Å inwards. At a charge of 0, with one unpaired electron and 44% of the atoms' spin on two Al, its 2 nearest Al (at first 2.39 Å away) move about 0.05 Å inwards. At a charge of −1, its 2 nearest Al (at first 2.39 Å away) move about 0.1 Å inwards.", "That near the valence-band top, and at so high a charge, (+3/+2) may not lie in the gap at all, given the error of the correction for the cell's size.", "The charges +2 and 0 are stable by 0.09 eV at most, which is within this method's error, so they may not all be stable.", "The remaining notes are on the crystal's structure and ground state.", "Learned potentials relaxed some other structures of this formula and put them higher, and DFT didn't calculate them, so one may still be lower."]}, "run_times": {"this_property": ["Our DFT code, r²SCAN single point (18 atoms, 24 k-points): 9 s on 4 vCPUs (AMD EPYC).", "Our DFT code, HSE06 single point (18 atoms, 36 k-points): 84 s on 32 vCPUs (AMD EPYC).", "Our DFT code, r²SCAN single point with band energies (18 atoms, 50 k-points, bands at 4 k-points): 13 s on 4 vCPUs (AMD EPYC).", "Our DFT code, r²SCAN DFPT Γ-point phonons, permittivity and Born charges with their ground state (18 atoms, 32 k-points, further k-points of its own for the field's response): 81 s on 16 vCPUs (AMD EPYC).", "pydefect, finite-size charge corrections, 19 runs: 2 to 3 s each on 4 vCPUs, summing to 44 s.", "Its runs, timed or not, include those on the perfect crystal, and the semilocal search for the defect's structures."]}}